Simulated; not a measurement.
{"formula": "Ta2AlC", "space_group": "P6_3/mmc", "property": "surface energy and work function", "of": {"face": "(0 0 0 1)", "terminations": ["Al, with Ta at 2.22 Å beneath it as cut", "Ta, with C at 1.26 Å beneath it as cut"]}, "method": {"name": "r²SCAN on a slab", "program": "dft", "known_error": "In our r²SCAN tests, work functions were 0.2 eV too low on average and up to 0.7 (37 faces of 16 crystals), and five elements' mean surface energies within 21% of measurement; compounds' are untested."}, "notes": ["The surface stress is rough: in our test on one face of a metal, it went from 0.8 to 1.9 N/m with the mesh and the thickness.", "The cut breaks 36.6 Ta–Al (2.85 Å) bonds per nm², for the two new faces together.", "The slab's two sides differ, so its energy and stress are their means, and any pair of numbers is in the order of the terminations.", "The slab is bare and stoichiometric. A learned potential (PET-OMat) chose its cut and starting positions, from which r²SCAN relaxed it, with its middle held. A reconstruction may have been missed, and no other thickness was tried.", "The values leave out spin–orbit coupling."], "caution": "Some of these results are doubtful; see the notes after them.", "structure": {"cell": {"a": 3.075, "c": 13.931}, "sites": [["Ta", "4f", "1/3", "2/3", 0.5904], ["Al", "2c", "1/3", "2/3", 0.25], ["C", "2a", 0, 0, 0]], "relaxed_in": "r²SCAN", "starting_structure": "a calculated one from the Materials Project", "slab": {"atoms": 8, "thickness_A": 13.9, "surface_cell": {"a": 3.07, "b": 3.07, "gamma": 120.0}}}, "values": {"mean_surface_energy_J_per_m2": 2.56, "work_function_eV": [4.26, 5.05], "mean_tensile_surface_stress_averaged_over_directions_N_per_m": 1.4, "outer_atoms_move_out_from_slab_middle_A": [{"Al": -0.01}, {"Ta": -0.03}]}, "ground_state": {"method": "r²SCAN", "program": "dft", "energy_above_hull_meV_per_atom": 5, "magnetic_order": "none"}, "notes_on_the_results": {"notes": ["The final run, on a finer mesh than the relaxation's, leaves forces of up to 0.12 eV/Å, so the moves are rough."]}, "run_times": {"this_property": ["The learned potential PET-OMat, screening and relaxations of candidate slabs, 3 runs (at most 112 atoms): from 55 s (1 face) to 2.4 min (13 faces) on 16 vCPUs (AMD EPYC), summing to 4.6 min.", "r²SCAN relaxation in a fixed cell (8 atoms, 144 k-points, cell with vacuum, 4 steps): 18 s on 4 vCPUs (AMD EPYC).", "r²SCAN relaxation in a fixed cell, 4 runs (cell with vacuum): from 1.9 min (32 atoms, 36 k-points, 5 steps) to 4.7 min (64 atoms, 18 k-points, 5 steps) on 16 vCPUs (AMD EPYC), summing to 13 min.", "r²SCAN single point, 4 runs (8 atoms): from 7 s (324 k-points, cell with vacuum) to 75 s (1,800 k-points) on 4 vCPUs (AMD EPYC), summing to 2.5 min.", "r²SCAN single point, 6 runs: from 28 s (16 atoms, 900 k-points) to 1.9 min (64 atoms, 36 k-points, cell with vacuum) on 16 vCPUs, summing to 6.3 min.", "Together these used 6.6 vCPU-hours.", "These runs were for 5 cuts of its faces together."]}}